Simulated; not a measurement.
{"formula": "CsSbCl4F2", "space_group": "P4_2/m", "property": "spin–orbit splittings at the band edges", "method": {"name": "r²SCAN with spin–orbit coupling", "program": "dft", "known_error": "In our tests on 11 semiconductors with no atom heavier than tellurium, r²SCAN's split-off energies were typically 5% under the measured ones (in Carrier and Wei, arXiv:cond-mat/0403409), while its gaps are usually too narrow, and its spin splittings have had only one test against measurement (Sakano et al., arXiv:1205.3005)."}, "notes": ["The bands, and so the gap, were made self-consistent with spin–orbit coupling, with no atom moved.", "The crystal has an inversion, which with time reversal keeps every level twofold, so no band's spins are split.", "The remaining notes are on the crystal's structure and ground state.", "The gap of a halide in r²SCAN+rVV10 is typically 25 to 35% too narrow, by our tests."], "structure": {"cell": {"a": 6.82, "c": 11.142}, "sites": [["Cs", "2e", 0, 0, 0.25], ["Sb", "2c", 0, 0.5, 0], ["Cl", "8k", 0.2376, 0.4468, 0.1501], ["F", "4j", 0.059, 0.7786, 0]], "relaxed_in": "r²SCAN+rVV10", "starting_structure": "a calculated one, made by putting other elements into a structure from the Materials Project or the Crystallography Open Database and relaxing it with the learned potential PET-OMat"}, "values": {"r²SCAN_gap_without_the_coupling_eV": 2.81, "r²SCAN_gap_with_the_coupling_eV": 2.81, "valence_top_at": "Γ", "conduction_bottom_at": "Γ", "valence_spin_splitting_meV": 0, "valence_spin_splitting_coefficient_α_eV_Å": 0, "conduction_spin_splitting_meV": 0, "conduction_spin_splitting_coefficient_α_eV_Å": 0}, "ground_state": {"method": "r²SCAN+rVV10", "program": "dft", "energy_above_hull_meV_per_atom": 56, "magnetic_order": "none"}, "notes_on_the_results": {"notes": ["Without the coupling, neither edge is a threefold level that lies clear of the other bands, so no split-off energy is given."]}, "run_times": {"this_property": ["r²SCAN single point, 2 runs (16 atoms): 12 s (16 k-points) and 26 s (72 k-points) on 4 vCPUs (Intel Xeon).", "r²SCAN single point with band energies (16 atoms, 16 k-points, bands at 40 k-points): 13 s on 16 vCPUs (Intel Xeon).", "r²SCAN single point with band energies (16 atoms, 16 k-points, bands at 7 k-points): 24 s on 4 vCPUs (Intel Xeon).", "r²SCAN+SOC single point with band energies (16 atoms, 16 k-points, with a search for the band edges over many further k-points): 25 s on 16 vCPUs (Intel Xeon).", "Together these used 14 vCPU-minutes."]}}